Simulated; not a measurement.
{"formula": "Y3Au4Ge4", "space_group": "Immm", "property": "optical response and colour of a metal", "method": {"name": "r²SCAN", "program": "dft", "known_error": "In our tests on 21 metals, its reflectance near 633 nm missed the measured one by 4 percentage points in the median, but by 19 to 28 in copper, TiN and AuAl₂, and in an earlier test by 38 in VN."}, "notes": ["The spectrum is that of independent particles, without local fields or spin–orbit coupling. The free electrons' damping isn't calculated, but taken as 0.1 eV. The transitions between bands are smeared by 0.1 eV, and their lifetimes, which would smooth peaks and dips, are left out.", "A reflectance is a flat surface's at normal incidence, and the colour is that of its mirror reflection in daylight. They and ε are means over polarisations. The film is free-standing and has that mean ε, and the sunlight is AM1.5G. The sphere is far smaller than the wavelength, and a value for a range is a mean over photon energy. The dip is the lowest clear local minimum from 390 to 750 nm, and its place is only rough.", "r²SCAN puts the filled d bands of Au too high, so any transitions from them begin too low, in a true metal by some tenths of an eV.", "The lowest plasmon is taken as the first energy at which ε₁ rises through zero with an ε₂ under 2, or under 5 if that zero is sharp. The strongest peak of energy loss can lie far higher. Over 8 eV ε₁ often grazes zero, so the plasmon can be many eV wide, and another zero could have counted. Its energy hasn't been tested against measurement."], "values": {"unscreened_plasma_energy_of_free_electrons_eV": 2.85, "least_unscreened_plasma_energy_over_polarisations_eV": 1.9, "polarisation_of_plasmon_and_onset": "along a", "lowest_plasmon_eV": 13.33, "interband_onset_eV": null, "reflectance_percent": {"450 nm": 51, "550 nm": 51, "633 nm": 50, "650 nm": 49}, "permittivity_at_633_nm": {"ε1": 9.6, "ε2": 21}, "dip_in_reflectance": {"wavelength_nm": 690, "reflectance_percent": 48}, "interband_ε2": {"0.5 eV": 37, "0.75 eV": 22, "1 eV": 22, "1.25 eV": 23, "1.5 eV": 25, "2 eV": 21, "3 eV": 19, "5 eV": 7.4}, "colour_CIELAB": {"L*": 77, "a*": 0, "b*": 0, "C*": 0}, "sunlight_absorbed_by_an_opaque_piece_percent": 47, "daylight_through_a_10_nm_film_percent": 21, "width_of_hyperbolic_range_eV": 0.0, "absorption_of_a_small_sphere_in_water_um2_per_um3": {"400 to 700 nm": 11, "700 to 1350 nm": 5.0}, "mean_interband_ε2_from_800_to_2500_nm": 24}, "structure": {"cell": {"a": 4.334, "b": 7.02, "c": 14.515}, "sites": [["Y", "2a", 0, 0, 0], ["Y", "4j", 0.5, 0, 0.3725], ["Au", "8l", 0, 0.2993, 0.3339], ["Ge", "4h", 0, 0.183, 0.5], ["Ge", "4i", 0, 0, 0.2165]], "relaxed_in": "r²SCAN", "starting_structure": "a guess, made by putting other elements into another crystal's structure, and relaxing or resizing it with learned potentials"}, "ground_state": {"method": "r²SCAN", "program": "dft", "energy_above_hull_meV_per_atom": 32, "magnetic_order": "none"}, "notes_on_the_results": {"notes": ["The free electrons' plasma energy is 2.85 eV (4.0 along a, 1.9 along b and 2.3 along c). The plasmon is given for light polarised along a, where the crystal conducts best. That polarisation's ε₁ first rises through zero at 1.17 eV, but with an ε₂ of 18 that is too damped to count as a plasmon. The lowest zero that is sharp, or has little loss, is the plasmon at 13.33 eV.", "For light polarised along a, the ε₂ of the transitions between bands is already over 1 at 0.3 eV, the lowest energy that is looked at, so no onset is given. A clear window, in which it stays under 1 just above the plasmon, is looked for only where the plasmon lies under 5 eV.", "At 633 nm, depending on the polarisation, it reflects 46% along a, 51% along b and 53% along c, a contrast of 6 points by the unrounded values.", "The absorption of a small sphere of it in water has no strong, clear peak between 0.5 and 5 eV, but rises to 69 μm² per μm³ by 5 eV. The sphere's plasmon needs ε₁ near −3.5 and a small ε₂.", "From 0.3 eV, the lowest energy that is looked at, to 1.16 eV, ε₁ is negative for one polarisation and positive for another, and that is the widest of several such stretches. But to count as hyperbolic it has to be larger in size than ε₂ in both, and no such range is 0.05 eV wide. Within that stretch it comes nearest at 0.69 eV, where ε is −26 + 28i along a, 21 + 23i along b and 9.4 + 26i along c."]}, "run_times": {"this_property": ["r²SCAN single point with independent-particle optics (11 atoms, 288 k-points, 144-point k-mesh for the optics, 162 bands, k·p interpolation between the k-points): 1.9 min on 4 vCPUs (AMD EPYC)."]}}